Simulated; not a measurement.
{"formula": "Hf2RuPdSb2", "space_group": "I-42d", "property": "band gap", "method": {"name": "HSE06, without phonons or spin–orbit coupling, but for the values that name the coupling", "program": "dft"}, "notes": ["HSE06's band edges were sought on its k-mesh, at points where the ground state's bands lie at or near their edges, and where its own levels pointed to a narrower gap. So a place that symmetry doesn't fix is usually taken from those bands, and is only rough.", "The change that spin–orbit coupling makes to the gap is from HSE06 made self-consistent with it.", "Coordinates of k are in the reciprocal axes of the conventional cell."], "values": {"band_gap_eV": 1.13, "gap_type": "indirect", "valence_top_at": "Γ", "conduction_bottom_at": "near k = (0, 0, 0.78)", "least_direct_gap_eV": 1.45, "least_direct_gap_at": "Γ", "band_gap_with_spin_orbit_eV": 1.12, "least_direct_gap_with_spin_orbit_eV": 1.42}, "structure": {"cell": {"a": 6.305, "c": 12.571}, "sites": [["Hf", "8d", 0.244, 0.25, 0.125], ["Ru", "4a", 0, 0, 0], ["Pd", "4b", 0, 0, 0.5], ["Sb", "8d", 0.7554, 0.25, 0.125]], "relaxed_in": "r²SCAN", "starting_structure": "a calculated one from the Open Quantum Materials Database"}, "ground_state": {"method": "r²SCAN", "program": "dft", "energy_above_hull_meV_per_atom": 0, "band_gap_eV": 0.92, "band_gap_with_spin_orbit_eV": 0.92, "magnetic_order": "none"}, "notes_on_the_results": {"on_the_method": {"known_error": "In our tests on 13 compounds of Ru, Rh or Os without moments, to which it gave under 2.3 eV, HSE06's gap was always wider than the measured one, by 0.35 eV on average."}}, "run_times": {"this_property": ["HSE06 single point with band energies, 2 runs (12 atoms): 20 s (16 k-points, bands at 1 k-point) and 95 s (75 k-points, bands at 7 k-points) on 16 vCPUs (AMD EPYC).", "HSE06+SOC single point with band energies (12 atoms, 16 k-points, bands at 1 k-point): 95 s on 32 vCPUs (AMD EPYC).", "Together these used 81 vCPU-minutes."]}}